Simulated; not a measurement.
{"formula": "Ta2VS6", "space_group": "C2/m", "property": "magnetic moments under pressure", "method": {"name": "r²SCAN+rVV10, from cells of slightly less and more volume with the shape and atoms relaxed, at 0 K", "program": "dft", "known_error": "In our tests of r²SCAN on three strongly magnetic metals, the net moment's fall with pressure was within 12% of the measured one in two of them, but three times too small in YFe₂, and in 29 crystals whose d ln m/d ln V was 1 or more, another meta-GGA found no magnetic order in half, and typically differed by a factor of two in the rest."}, "notes": ["Its molecules, chains or layers are only weakly bound to one another, so the modulus, and any slope per GPa, is rough.", "The values leave out spin–orbit coupling.", "The remaining notes are on the crystal's structure and ground state.", "Without a U, r²SCAN+rVV10 can turn an insulating sulfide or selenide with moments into a metal, as r²SCAN did GaV₄S₈ in our tests, though most such metals had no gap in HSE06 either.", "r²SCAN+rVV10 can give a metal moments that are too large, or that the real one lacks, and can choose the wrong order."], "caution": "The crystal's structure or ground state is in some doubt; see the notes after the results.", "values": {"log_moment_slope_with_log_volume": 0.67, "hydrostatic_bulk_modulus_GPa": 31.1}, "structure": {"cell": {"a": 15.62, "b": 3.401, "c": 7.135, "beta": 107.85}, "sites": [["Ta", "4i", 0.3484, 0, 0.6828], ["V", "2a", 0, 0, 0], ["S", "4i", 0.1634, 0, 0.0817], ["S", "4i", 0.1718, 0, 0.5768], ["S", "4i", 0.5034, 0, 0.754]], "relaxed_in": "r²SCAN+rVV10", "starting_structure": "a calculated one from the Alexandria database"}, "ground_state": {"method": "r²SCAN+rVV10", "program": "dft", "energy_above_hull_meV_per_atom": 0, "magnetic_order": "antiferromagnetic"}, "notes_on_the_results": {"notes": ["With 2% less and more volume (steps of 0.02 in ln V), and the shape and atoms relaxed, in the same magnetic order, the pressure changes by +0.70 and −0.55 GPa, which is a bulk modulus of 31.1 GPa. Each 1% of volume changes a by 0.46%, b by 0.16% and c by 0.53%, and the angles too.", "The integral of the spin density's size, which is 0.30 μB per atom, changes by −1.31% when squeezed and by +1.38% when stretched, so d ln m/d ln V is 0.67.", "The remaining notes are on the crystal's structure and ground state.", "In its magnetic order, a distortion shifts atoms by up to 0.01 Å, which is averaged out in the structure that is given."]}, "run_times": {"this_property": ["r²SCAN+rVV10 relaxation in a fixed cell, 9 runs (18 atoms, 280 k-points, spin-polarised): from 62 s (2 steps) to 5.1 min (4 steps) on 16 vCPUs, summing to 21 min."]}}